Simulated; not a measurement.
{"reaction": "Cu(dmap)2 + H2 → CuH(dmap) + Hdmap", "what": "Exchange of dmap in bis(1-dimethylamino-2-propoxo)copper with H2, in the gas", "ligands": {"dmap": "1-dimethylamino-2-propoxo"}, "about": "Each species is calculated as one uncharged molecule in vacuum, in its lowest form found, whatever its form in a real solid, liquid or vapour. Molecules are chosen to fill series, and some have never been made.", "series": ["Exchange of X in CuX2 with H2, in the gas", "Exchange of dmap in Cu(dmap)2 with a co-reactant, in the gas"], "method": {"program": "The DFT code, in Gaussian basis sets, with all electrons and scalar relativity (X2C).", "structures": "Shapes, conformers and spins were searched with the learned potential OrbMol-v2. The lowest few of each spin were then relaxed in PBE0-D3(BJ), which also gave the harmonic vibrations. That used x2c-TZVPPall on C and H, and the energies' basis on other atoms.", "energies": "Single points on those structures, each with a search for lower electronic states, in x2c-TZVPPall (quadruple zeta from K on) with added diffuse functions, and with no counterpoise correction. Open shells are unrestricted, and so is a singlet where that lowers it. Each species has the spin that is lowest in ωB97M-V, which is the main method. ωB97M(2) is a double hybrid. Its second-order term can fail badly for a partly filled d shell, above all in the first row.", "thermal_terms": "An ideal gas at 1 bar, of rigid rotors with PBE0-D3(BJ)'s unscaled harmonic vibrations. The entropy of modes under about 100 cm⁻¹ is damped by Grimme's formula. Only one conformer counts, so entropies and free energies of floppy molecules are rough. All the methods share these terms, and the spin–orbit shift.", "charges_and_bond_orders": "Intrinsic charges and spin populations come from the DFT code's own form of intrinsic atomic orbitals, and bond orders are Wiberg–Mayer indices in similar orbitals.", "spin_orbit_coupling": "Only degenerate radicals' first-order lowering is counted, from their PBE0 orbitals, or for a free atom from the DFT code's built-in PBE atom."}, "check_against_measurements": "This reaction counts as unchecked, as the check had too few cases like it. On 30 measured exchange enthalpies (nearly all the mean, per ligand, of replacing all of a centre's halides, methyls or hydrides with HF or water), ωB97M-V is off by a mean of 5 kJ/mol (11%), and passes the marks that were set beforehand.", "check_of_the_search": "Of 139 random reactions that were searched again, with 2.5 times the effort and other random starts, 0 of 263 species and 2 of 32 saddles came out over 4 kJ/mol lower. The largest fall in a barrier was 41 kJ/mol (13%). The reaction enthalpies moved by a mean of 0.1 kJ/mol (0.04%). That leaves out 1 whose repeat hadn't ended.", "products_less_reactants": {"enthalpy_at_298_K_kJ_per_mol": {"ωB97M-V": 122.8, "PBE0-D3(BJ)": 115.6, "r²SCAN-D4": 130.9, "ωB97M(2)": 130.3}, "agreement": "The 4 values agree on its sign. They span 15 kJ/mol, or 12% of ωB97M-V's.", "its_parts_kJ_per_mol": {"ωB97M-V electronic energy": 111.6, "spin–orbit shift": 0.0, "PBE0-D3(BJ) zero-point energy": 17.2, "heating to 298 K": -6.1}, "PBE0-D3(BJ)_entropy_at_298_K_J_per_mol_K": 95, "ωB97M-V_Gibbs_energy_at_1_bar_kJ_per_mol": {"298 K": 95, "500 K": 75, "700 K": 57}, "D3(BJ)_dispersion's_part_of_PBE0's_value_kJ_per_mol": 19.9}, "barrier": {"path": "One step, in the reactant's spin, in which one molecule of the co-reactant binds to the centre, and passes a hydrogen to the leaving ligand's donor atom. No other mechanism was searched, and one may be faster. Oxidative addition followed by reductive elimination, a common path on a centre with d electrons to spare, wasn't searched.", "search": "It's the lowest found in 24 tries with the learned potential OrbMol-v2, refined in PBE0-D3(BJ). Only the potential's own saddle, which lies close by, was followed downhill to both sides.", "check_against_measurements": "This kind of step is unchecked, as the check had no such case. A check on 9 measured activation energies (of β-hydride elimination from alkyls of B, Al and Ga, and of the decay of SiH4, Si2H6 and GeH4) missed its marks, as only 5 gave a saddle in PBE0. With ωB97M-V added for such saddles, 9 of the same cases give one, and ωB97M-V is off by a mean of 10 kJ/mol (6.3%), and most on Si2H6, whose saddle lies under its products. Its changes between like molecules are 83% off, and too few are clear for a verdict.", "notes": ["In enthalpy the saddle lies below the separate products, so parting those takes more than this barrier."], "from_the_separate_reactants_to_the_saddle_without_tunnelling": {"enthalpy_at_298_K_kJ_per_mol": {"ωB97M-V": 106.7, "PBE0-D3(BJ)": 94.7, "r²SCAN-D4": 96.8, "ωB97M(2)": 111.4}, "agreement": "The 4 values agree on its sign. They span 17 kJ/mol, or 16% of ωB97M-V's.", "its_parts_kJ_per_mol": {"ωB97M-V electronic energy": 104.4, "spin–orbit shift": 0.0, "PBE0-D3(BJ) zero-point energy": 9.9, "heating to 298 K": -7.7}, "PBE0-D3(BJ)_entropy_at_298_K_J_per_mol_K": -120, "ωB97M-V_Gibbs_energy_at_1_bar_kJ_per_mol": {"298 K": 142, "500 K": 168, "700 K": 193}, "D3(BJ)_dispersion's_part_of_PBE0's_value_kJ_per_mol": -10.5}, "saddle_in_PBE0-D3(BJ)": {"imaginary_wavenumber_cm⁻¹": 1184, "breaking": [{"bond": "H–H", "length_Å": 1.012, "order": 0.53}, {"bond": "Cu–O", "length_Å": 2.21, "order": 0.15}], "forming": [{"bond": "O–H", "length_Å": 1.262, "order": 0.36}, {"bond": "Cu–H", "length_Å": 1.897, "order": 0.11}], "moving_hydrogen's_intrinsic_charge_e": 0.17, "centre's_intrinsic_charge_e": 1.19, "atoms_Å": "Cu 0.000 0.000 0.000; O 1.055 -0.235 -1.537; C 2.401 -0.412 -1.277; C 3.257 0.226 -2.357; C 2.741 0.186 0.086; N 1.715 -0.197 1.067; C 1.810 -1.610 1.436; C 1.786 0.627 2.269; H 2.659 -1.489 -1.250; H 3.014 -0.214 -3.325; H 3.052 1.298 -2.411; H 4.324 0.078 -2.170; H 2.709 1.276 0.002; H 3.740 -0.106 0.438; H 1.760 -2.231 0.543; H 2.756 -1.811 1.955; H 0.972 -1.858 2.085; H 2.747 0.484 2.779; H 0.975 0.349 2.941; H 1.668 1.675 2.001; O -1.280 -0.589 1.703; C -2.514 -1.006 1.207; C -3.626 -0.789 2.219; C -2.842 -0.266 -0.090; N -1.725 -0.312 -1.044; C -1.622 -1.623 -1.687; C -1.857 0.727 -2.063; H -2.464 -2.085 0.992; H -3.720 0.274 2.454; H -3.391 -1.318 3.142; H -4.588 -1.151 1.847; H -3.022 0.784 0.147; H -3.751 -0.669 -0.557; H -0.733 -1.630 -2.314; H -2.517 -1.825 -2.289; H -1.524 -2.400 -0.931; H -0.979 0.698 -2.706; H -2.763 0.573 -2.663; H -1.909 1.701 -1.577; H -0.716 1.459 0.980; H -1.073 0.625 1.429"}}, "rates": {"method": "Transition-state theory for this one path, with no tunnelling or recrossing, for a free precursor molecule in 100 Pa of the co-reactant. It's capped where the step or its reverse would outrun the collisions of hard spheres 5 Å across. Oxidative addition followed by reductive elimination, a common path on a centre with d electrons to spare, wasn't searched. It's the forward rate alone, in the high-pressure limit, so a small molecule at a reactor's pressure can be far slower, and a surface far faster. The rates aren't checked against measurements, and an error of 10 kJ/mol changes one 8-fold at 300 °C. The methods share their entropies, whose error can be tenfold too, and isn't in the spread.", "200 °C": {"log10_of_the_rate_per_s": {"ωB97M-V": -8.1, "PBE0-D3(BJ)": -6.8, "r²SCAN-D4": -7.0, "ωB97M(2)": -8.6}, "spread_across_methods_in_powers_of_ten": 1.8, "in_ωB97M-V": {"set_by": "the saddle", "ΔH_kJ_per_mol": 104, "log10_of_the_prefactor_of_exp(−ΔH/RT)_per_s": 3.4}}, "300 °C": {"log10_of_the_rate_per_s": {"ωB97M-V": -6.0, "PBE0-D3(BJ)": -5.0, "r²SCAN-D4": -5.1, "ωB97M(2)": -6.5}, "spread_across_methods_in_powers_of_ten": 1.5, "in_ωB97M-V": {"set_by": "the saddle", "ΔH_kJ_per_mol": 103, "log10_of_the_prefactor_of_exp(−ΔH/RT)_per_s": 3.3}}, "400 °C": {"log10_of_the_rate_per_s": {"ωB97M-V": -4.6, "PBE0-D3(BJ)": -3.7, "r²SCAN-D4": -3.8, "ωB97M(2)": -5.0}, "spread_across_methods_in_powers_of_ten": 1.3, "in_ωB97M-V": {"set_by": "the saddle", "ΔH_kJ_per_mol": 103, "log10_of_the_prefactor_of_exp(−ΔH/RT)_per_s": 3.4}}}, "species": [{"species": "Cu(dmap)2", "name": "bis(1-dimethylamino-2-propoxo)copper", "formula": "C10H24CuN2O2", "spin": "doublet", "⟨S²⟩_in_ωB97M-V": 0.753, "starts_relaxed": {"by the learned potential": 32, "by DFT, until clearly higher": 1}, "in_PBE0-D3(BJ)": {"bonds_to_the_centre": [{"ligand": "dmap", "count": 2, "binds": "by 2 of its 2 possible donor atoms", "distances_Å": {"Cu–O": 1.863, "Cu–N": 2.061}, "sum_of_those_bonds'_orders": 0.64, "ligand's_intrinsic_charge_e": -0.59}], "angles_degrees": {"N–Cu–N": [179], "N–Cu–O": [87, 93], "O–Cu–O": [177]}, "centre's_charge_e": {"intrinsic": 1.18, "Bader": 1.1}, "centre's_intrinsic_spin_population": 0.64, "dipole_moment_D": 0.18, "highest_filled_level_eV": -5.54, "orbital_gap_eV": 4.61, "zero_point_energy_kJ_per_mol": 907.8, "entropy_at_298_K_J_per_mol_K": 567, "strongest_harmonic_infrared_bands_[cm⁻¹,km/mol]": [[969, 114], [1180, 213], [2880, 194], [3009, 298], [3113, 124]], "atoms_Å": "Cu 0.000 0.000 0.000; O 1.089 0.201 -1.498; C 2.439 0.094 -1.224; C 3.267 0.861 -2.239; C 2.713 0.617 0.184; N 1.729 0.058 1.119; C 2.037 -1.323 1.481; C 1.585 0.864 2.326; H 2.770 -0.963 -1.265; H 3.070 0.477 -3.240; H 2.990 1.918 -2.222; H 4.339 0.773 -2.040; H 2.570 1.701 0.174; H 3.737 0.407 0.525; H 2.135 -1.930 0.582; H 2.976 -1.377 2.047; H 1.222 -1.716 2.087; H 2.507 0.851 2.921; H 0.755 0.470 2.911; H 1.357 1.893 2.051; O -1.080 -0.304 1.487; C -2.394 -0.594 1.172; C -3.328 -0.207 2.305; C -2.783 0.143 -0.107; N -1.731 -0.031 -1.116; C -1.792 -1.343 -1.753; C -1.756 1.013 -2.134; H -2.529 -1.680 0.995; H -3.245 0.864 2.506; H -3.046 -0.743 3.212; H -4.370 -0.444 2.074; H -2.837 1.210 0.123; H -3.758 -0.175 -0.501; H -0.931 -1.454 -2.411; H -2.717 -1.451 -2.336; H -1.763 -2.127 -0.997; H -0.880 0.901 -2.771; H -2.672 0.954 -2.736; H -1.712 1.990 -1.654"}}, {"species": "H2", "name": "hydrogen", "formula": "H2", "smiles": "[H][H]", "spin": "singlet"}, {"species": "CuH(dmap)", "name": "(1-dimethylamino-2-propoxo)hydridocopper", "formula": "C5H13CuNO", "spin": "doublet", "⟨S²⟩_in_ωB97M-V": 0.754, "starts_relaxed": {"by the learned potential": 24, "by DFT, until clearly higher": 1}, "in_PBE0-D3(BJ)": {"bonds_to_the_centre": [{"ligand": "H", "count": 1, "distances_Å": {"Cu–H": 1.506}, "bond_order": 0.64, "relaxed_force_constant_N_per_m": 208, "ligand's_intrinsic_charge_e": -0.46}, {"ligand": "dmap", "count": 1, "binds": "by 2 of its 2 possible donor atoms", "distances_Å": {"Cu–O": 1.818, "Cu–N": 2.04}, "sum_of_those_bonds'_orders": 0.69, "ligand's_intrinsic_charge_e": -0.54}], "angles_degrees": {"H–Cu–N": [104], "H–Cu–O": [168], "N–Cu–O": [88]}, "centre's_charge_e": {"intrinsic": 1.01, "Bader": 0.86}, "centre's_intrinsic_spin_population": 0.69, "dipole_moment_D": 4.49, "highest_filled_level_eV": -6.51, "orbital_gap_eV": 3.86, "zero_point_energy_kJ_per_mol": 471.7, "entropy_at_298_K_J_per_mol_K": 413, "strongest_harmonic_infrared_bands_[cm⁻¹,km/mol]": [[606, 97], [1179, 92], [1899, 328], [2902, 80], [3018, 106]], "atoms_Å": "Cu 0.000 0.000 0.000; H -0.672 0.813 1.075; O 0.463 -1.119 -1.356; C 1.814 -1.147 -1.660; C 2.040 -1.435 -3.133; C 2.429 0.194 -1.276; N 1.952 0.591 0.063; C 2.125 2.019 0.298; C 2.606 -0.176 1.121; H 2.327 -1.942 -1.087; H 1.564 -0.663 -3.742; H 1.589 -2.394 -3.390; H 3.105 -1.476 -3.379; H 3.527 0.190 -1.302; H 2.069 0.948 -1.980; H 3.188 2.290 0.277; H 1.599 2.584 -0.471; H 1.705 2.280 1.268; H 3.682 0.036 1.140; H 2.171 0.094 2.082; H 2.459 -1.242 0.954"}}, {"species": "Hdmap", "name": "1-dimethylamino-2-propanol", "formula": "C5H13NO", "smiles": "C[C@H](O)CN(C)C", "spin": "singlet"}], "run_times": ["search over shapes, conformers and spins, with the learned potential OrbMol-v2, 4 runs (2 to 39 atoms): 10 to 366 s each on 4 vCPUs (AMD EPYC).", "PBE0-D3(BJ) relaxations and vibrations, in the DFT code (39 atoms): 515 s on 16 vCPUs (AMD EPYC).", "single points in four functionals, with PBE0's charges and bond orders, in the DFT code, 2 runs (39 to 41 atoms): 255 to 331 s each on 16 vCPUs (AMD EPYC).", "PBE0-D3(BJ) relaxations and vibrations, in the DFT code (2 atoms): 3 s on 4 vCPUs (AMD EPYC).", "single points in four functionals, with PBE0's charges and bond orders, in the DFT code (2 atoms): 10 s on 4 vCPUs (AMD EPYC).", "PBE0-D3(BJ) relaxations and vibrations, in the DFT code, 2 runs (20 to 21 atoms): 37 to 209 s each on 8 vCPUs (AMD EPYC).", "single points in four functionals, with PBE0's charges and bond orders, in the DFT code, 2 runs (20 to 21 atoms): 79 to 181 s each on 8 vCPUs (AMD EPYC).", "search for the saddle point, with the learned potential OrbMol-v2 (41 atoms): 807 s on 4 vCPUs (AMD EPYC).", "PBE0-D3(BJ) saddle search and vibrations, in the DFT code (41 atoms): 538 s on 16 vCPUs (AMD EPYC)."]}